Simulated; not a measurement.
{"formula": "CaCu2Si", "space_group": "R3m", "property": "relaxed structure and formation energy", "method": {"name": "r²SCAN", "program": "dft", "known_error": "On alloys and other crystals with few anions or none in our tests, it missed measured formation enthalpies by 0.05 eV per atom and volumes by 1.5% on average. Its competing phases and elements may have used any of our builds. Put on one zero, their energies agreed within 0.13 meV per atom in nine of ten, but about one magnetic run in fifty ended in another state."}, "notes": ["The hull is built from a list of measured and predicted phases of these elements, in the same method. Most of those were relaxed by a learned potential and then loosely by DFT, which in a few left the potential's cell as it was.", "In our tests the cohesive energies of 22 transition metals missed by 0.4 eV per atom on average, and a compound carries its elements' errors in proportion.", "The states at the Fermi level are averaged over about 0.1 eV.", "A label such as Cu1 counts that element's sites, in the structure's order.", "The formation energy is relative to fcc Ca, fcc Cu and diamond Si."], "values": {"formation_energy_eV_per_atom": -0.29, "energy_above_hull_meV_per_atom": 53, "cohesive_energy_eV_per_atom": 3.93, "band_gap_eV": 0.0, "states_at_fermi_level_per_eV_per_atom": 0.42, "unenhanced_sommerfeld_coefficient_mJ_per_K2_per_mol_of_atoms": 0.98, "density_g_per_cm3": 4.42, "volume_Å3_per_atom": 18.32, "magnetic_order": "none", "dimensions_of_bonding": 3, "is_polar": true, "nearest_neighbours_Å": {"Cu–Si": 2.37, "Cu–Cu": 2.42, "Ca–Cu": 2.9}, "neighbours": {"Ca": "10 Cu at 2.90 to 3.61 Å and 4 Si (1 at 2.98 and 3 at 3.16 Å)", "Cu1": "3 Cu at 2.42 Å, 3 Si at 2.49 Å and 4 Ca (1 at 2.90 and 3 at 3.21 Å)", "Cu2": "3 Si at 2.37 Å, 3 Cu at 2.42 Å and 6 Ca (3 at 3.32 and 3 at 3.61 Å)", "Si": "6 Cu (3 at 2.37 and 3 at 2.49 Å) and 4 Ca (1 at 2.98 and 3 at 3.16 Å)"}, "lowest_mixture_of_other_formulas": [{"formula": "CaCu5", "space_group": "P6/mmm", "share_of_atoms": 0.5, "formation_energy_eV_per_atom": -0.115, "structure_is_from": "the Materials Project"}, {"formula": "Ca2CuSi3", "space_group": "Fmmm", "share_of_atoms": 0.5, "formation_energy_eV_per_atom": -0.568, "structure_is_by_analogy": true}], "energy_above_that_mixture_meV_per_atom": 51}, "structure": {"cell": {"a": 4.082, "c": 15.237}, "sites": [["Ca", "3a", 0, 0, 0], ["Cu", "3a", 0, 0, 0.1906], ["Cu", "3a", 0, 0, 0.487], ["Si", "3a", 0, 0, 0.8045]], "relaxed_in": "r²SCAN", "before_relaxation": {"source": "a calculated one from the Alexandria database", "space_group": "R3m", "cell": {"a": 4.128, "c": 15.187}, "sites": [["Ca", "3a", 0, 0, 0], ["Cu", "3a", 0, 0, 0.1918], ["Cu", "3a", 0, 0, 0.4837], ["Si", "3a", 0, 0, 0.8034]]}}, "notes_on_the_results": {"notes": ["DFT reaches this structure both by itself and after a learned potential has taken the relaxation's first steps. No distortion of lower symmetry was looked for, except any that an order of spins or orbitals brings, so the crystal may be unstable against one.", "The crystal lies 53 meV per atom above another structure of this formula, one from Alexandria in space group P6_3/mmc. That structure has a formation energy of −0.344 eV per atom and 17.8 Å³ per atom, and is listed with 8 atoms in its primitive cell. On its own mesh of k-points, that structure's gap is zero in r²SCAN.", "No lower state came from starting with parallel spins."]}, "run_times": {"relaxation_and_ground_state": ["The learned potential PET-MAD, first guess at the structure, which DFT may not use (4 atoms): 11 s on 4 vCPUs (AMD EPYC).", "r²SCAN single point, 5 runs (4 atoms): from 6 s (500 k-points, light settings) to 14 s (196 k-points, spin-polarised) on 4 vCPUs (Intel Xeon), summing to 56 s.", "r²SCAN relaxation, 2 runs (4 atoms): 9 s (196 k-points, 5 steps) and 16 s (675 k-points, 6 steps) on 4 vCPUs (Intel Xeon).", "r²SCAN relaxation (4 atoms, 3,584 k-points, 6 steps): 32 s on 16 vCPUs (Intel Xeon).", "r²SCAN single point with band energies (4 atoms, 675 k-points, bands at 317 k-points): 20 s on 4 vCPUs (Intel Xeon).", "Together these used 16 vCPU-minutes."]}}